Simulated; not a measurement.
{"formula": "TaNbPdPt", "space_group": "P4mm", "property": "Bader charges", "method": {"name": "r²SCAN, with Bader's analysis of the density", "program": "our DFT code", "known_error": "In our tests on over 100 crystals, our DFT code's and VASP's mean charges of an element differed by 0.01 e in the median, and by about 0.3 e at most, in perchlorates, where our DFT code's match a calculation with all the electrons."}, "notes": ["A Bader charge is not an oxidation state: in a salt it's usually smaller, and in an alloy it also counts how the atoms share the space.", "Our own script averages the atoms' charges, and gives any maximum of the density on a bond between two like atoms of a non-metal or metalloid to those atoms.", "Electrons between the atoms, as in an electride, count as an atom's unless the density has a maximum there.", "The values leave out spin–orbit coupling."], "values": {"mean_charges_e": {"Ta": 1.01, "Nb": 0.91, "Pd": -0.73, "Pt": -1.19}, "mean_basin_volumes_Å3": {"Ta": 15.0, "Nb": 14.9, "Pd": 17.1, "Pt": 19.6}}, "structure": {"cell": {"a": 3.326, "c": 6.011}, "sites": [["Ta", "1a", 0, 0, 0], ["Nb", "1b", 0.5, 0.5, 0.2945], ["Pd", "1a", 0, 0, 0.5169], ["Pt", "1b", 0.5, 0.5, 0.7834]], "relaxed_in": "r²SCAN", "starting_structure": "a calculated one from the Alexandria database"}, "ground_state": {"method": "r²SCAN", "program": "our DFT code", "energy_above_hull_meV_per_atom": 58, "magnetic_order": "none"}, "run_times": {"this_property": ["Our DFT code, r²SCAN single point with Bader charges (4 atoms, 3,150 k-points): 51 s on 4 vCPUs (Intel Xeon)."]}}